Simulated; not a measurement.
{"formula": "Li8CoO5F", "space_group": "P1", "property": "band gap", "method": {"name": "HSE06, without phonons or spin–orbit coupling", "program": "dft", "known_error": "In our tests on 44 magnetic insulators of 3d metals, HSE06 missed the measured gap, mostly an edge of absorption, by 0.7 eV on average, and was usually too wide."}, "notes": ["Excitations within a partly filled d shell can absorb light far below this gap.", "Coordinates of k are in the reciprocal axes of the conventional cell.", "The remaining notes are on the crystal's structure and ground state.", "r²SCAN+U can choose the wrong magnetic order, or give one to a crystal that really has none."], "values": {"band_gap_eV": 3.39, "gap_type": "direct", "valence_top_at": "zone-boundary point k = (0.5, 0.5, 0.5)", "conduction_bottom_at": "zone-boundary point k = (0.5, 0.5, 0.5)", "least_direct_gap_eV": 3.39, "sizes_of_the_largest_moments_within_atomic_spheres_μB": {"Co": 2.84, "O": 0.24}}, "structure": {"cell": {"a": 5.482, "b": 5.512, "c": 10.735, "alpha": 89.65, "beta": 90.09, "gamma": 60.19}, "sites": [["Li", "1a", 0, 0, 0], ["Li", "1a", 0.004, 0.6732, 0.1513], ["Li", "1a", 0.27, 0.0643, 0.1529], ["Li", "1a", 0.3025, 0.3535, 0.6524], ["Li", "1a", 0.3181, 0.7073, 0.8108], ["Li", "1a", 0.3228, 0.707, 0.2946], ["Li", "1a", 0.3428, 0.3955, 0.0014], ["Li", "1a", 0.3633, 0.0185, 0.501], ["Li", "1a", 0.599, 0.7462, 0.0031], ["Li", "1a", 0.6251, 0.3608, 0.5003], ["Li", "1a", 0.647, 0.0444, 0.3107], ["Li", "1a", 0.6557, 0.0454, 0.7946], ["Li", "1a", 0.6682, 0.398, 0.1516], ["Li", "1a", 0.6904, 0.6953, 0.6511], ["Li", "1a", 0.9649, 0.0884, 0.6523], ["Li", "1a", 0.9706, 0.7618, 0.5032], ["Co", "1a", 0.9782, 0.3843, 0.8661], ["Co", "1a", 0.9855, 0.3839, 0.3661], ["O", "1a", 0.3047, 0.0509, 0.3276], ["O", "1a", 0.3135, 0.3725, 0.8275], ["O", "1a", 0.3147, 0.7121, 0.0913], ["O", "1a", 0.6536, 0.0453, 0.5913], ["O", "1a", 0.6601, 0.7036, 0.8286], ["O", "1a", 0.6644, 0.369, 0.3263], ["O", "1a", 0.983, 0.7039, 0.3286], ["O", "1a", 0.9799, 0.3813, 0.052], ["O", "1a", 0.9849, 0.3827, 0.552], ["O", "1a", 0.995, 0.0506, 0.8265], ["F", "1a", 0.321, 0.7127, 0.5857], ["F", "1a", 0.6496, 0.0436, 0.0857]], "relaxed_in": "r²SCAN+U (U = 2.3 eV on Co)", "starting_structure": "a calculated one from the Materials Project"}, "ground_state": {"method": "r²SCAN+U", "program": "dft", "energy_above_hull_meV_per_atom": 53, "band_gap_eV": 2.03, "magnetic_order": "ferrimagnetic"}, "notes_on_the_results": {"notes": ["Both edges belong to the spin of the negative moments.", "The conduction bands are as low at the zone-boundary point k = (0.5, 0, 0), to within 0.01 eV.", "The remaining notes are on the crystal's structure and ground state.", "Its opposed Co moments are equal, as in an antiferromagnet, and it counts as ferrimagnetic only because no symmetry relates their sites."]}, "run_times": {"this_property": ["HSE06 single point with band energies (30 atoms, 32 k-points, bands at 5 k-points, spin-polarised): 90 s on 16 vCPUs (Intel Xeon)."]}}